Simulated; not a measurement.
{"formula": "CaTiTeO6", "space_group": "P312", "property": "point defect", "of": {"defect": "Ca on Ti's site"}, "method": {"name": "HSE06 supercell at one k-point, with the atoms held where r²SCAN left them after a search in PBEsol, and corrected for its size", "program": "VASP 6.6.1, with our DFT code for the band gap and the permittivities, and pydefect 0.10.1 for the correction", "known_error": "This sort of defect wasn't checked systematically, but donors' levels deeper than 0.1 eV were 0.3 eV from measured ones on average, and anion vacancies' 0.5 eV; it binds localised holes less deeply than our study in r²SCAN, by up to 2 eV in the widest gaps."}, "notes": ["Charges from 0 to −2 were calculated, in a supercell of 72 atoms whose images lie 10.0 Å apart. There, at one mean-value k-point, away from Γ, VASP relaxed ten defect structures with PBEsol, and then, with r²SCAN, the best at each charge that the defect held. A relaxation stops, often at its first step in the second functional, once it is predicted to gain under 4 meV more in the first or 8 meV in the second, and that gain is counted. One that runs out of steps may have up to 50 meV left. The size correction (after Kumagai and Oba) uses a static permittivity of 9.3 to 15.8 by axis.", "VASP then ran HSE06 on three of the defect's structures and on the perfect cell, with the atoms held. Those are the states that were stable in r²SCAN or might become so, and the hybrid hasn't tested any other charge. The valence-band top is the perfect cell's highest level, moved by r²SCAN's step from its k-point to the true top, and the gap of 4.3 eV is HSE06's by our DFT code. These values leave out spin–orbit coupling, which hardly changes the ground state's gap.", "Only the nearest neighbours are listed, so longer bonds may be left out.", "In such a compound of Ti, HSE06's gap may be too wide as well as too narrow, and the levels' depths err with it.", "The remaining notes are on the crystal's structure and ground state.", "In a wide-gap oxide of Ti, V, Nb, Ta, Mo or W, the gap in r²SCAN is typically 0 to 15% below the measured edge of absorption, by our tests."], "structure": {"cell": {"a": 5.16, "c": 5.007}, "sites": [["Ca", "1a", 0, 0, 0], ["Ti", "1d", "1/3", "2/3", 0.5], ["Te", "1f", "2/3", "1/3", 0.5], ["O", "6l", 0.3758, 0.0061, 0.7131]], "relaxed_in": "r²SCAN", "starting_structure": "a calculated one, made by putting other elements into a structure from the Materials Project or the Crystallography Open Database and relaxing it with the learned potential PET-OMat"}, "values": {"host_band_gap_eV": 4.29, "stable_charges": [0, -1, -2], "further_charges_may_be_stable": true, "transition_levels": [{"charges": "0/-1", "above_valence_band_eV": null, "below_conduction_band_eV": null}, {"charges": "-1/-2", "above_valence_band_eV": 1.75, "below_conduction_band_eV": 2.54}]}, "ground_state": {"method": "r²SCAN", "program": "our DFT code", "energy_above_hull_meV_per_atom": 0, "magnetic_order": "none"}, "notes_on_the_results": {"notes": ["As the Fermi level rises through the gap, the defect's charge goes from 0 to −1, then −2. (0/−1) isn't settled: at a charge of 0, a further hole may well be held like the one before it, but this method can't show by how much. (−1/−2) lies 1.75 eV above the valence-band top and 2.54 eV below the conduction-band bottom. It isn't known whether the defect can turn positive.", "Counting from the valence-band top, the study from r²SCAN's energies, in the same gap, has (0/−1) not settled; (−1/−2) at 2.24 eV. That study's energy at a charge of −1 isn't plain r²SCAN's, whose self-interaction tends to spread a carrier. The trapped hole's energy is taken from its orbital, as calculated in the same structure without that carrier.", "At a charge of −2, it has 6 O at 2.23 Å, where Ti had 6 O at 1.97 Å. At a charge of −1, with one unpaired electron and 85% of the atoms' spin on two O, it has 6 O at 2.21 to 2.31 Å, where Ti had 6 O at 1.97 Å.", "With self-interaction taken out, the study in r²SCAN traps a hole 2.24 eV from the valence-band top, at a charge of −1. Methods can differ by half an eV or more on such a carrier, even on one structure."]}, "run_times": {"this_property": ["Our DFT code, r²SCAN single point (9 atoms, 96 k-points): 6 s on 4 vCPUs (AMD EPYC).", "Our DFT code, HSE06 single point with band energies (9 atoms, 4×4×4 k-mesh, bands at 2 k-points): 20 s on 16 vCPUs (AMD EPYC).", "Our DFT code, r²SCAN single point with band energies (9 atoms, 6×6×6 k-mesh, bands at 4 k-points): 8 s on 4 vCPUs (AMD EPYC).", "Our DFT code, r²SCAN DFPT Γ-point phonons, permittivity and Born charges with their ground state (9 atoms, 96 k-points, further k-points of its own for the field's response): 18 s on 16 vCPUs (AMD EPYC).", "pydefect, finite-size charge corrections, 18 runs: 2 to 5 s each on 4 vCPUs, summing to 46 s.", "Its runs, timed or not, include those on the perfect crystal, and the semilocal search for the defect's structures."]}}